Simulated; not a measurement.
{"formula": "MgZr4Zn", "space_group": "P4/mmm", "property": "Bader charges", "method": {"name": "r²SCAN, with Bader's analysis of the density", "program": "our DFT code", "known_error": "In our tests on over 100 crystals, our DFT code's and VASP's mean charges of an element differed by 0.01 e in the median, and by about 0.3 e at most, in perchlorates, where our DFT code's match a calculation with all the electrons."}, "notes": ["Sites are numbered by element in the order of the structure's list, and are given only where an element's atoms differ by 0.05 e or more.", "A Bader charge is not an oxidation state: in a salt it's usually smaller, and in an alloy it also counts how the atoms share the space.", "Our own script averages the atoms' charges, and gives any maximum of the density on a bond between two like atoms of a non-metal or metalloid to those atoms.", "Electrons between the atoms, as in an electride, count as an atom's unless the density has a maximum there."], "structure": {"cell": {"a": 3.213, "c": 12.7}, "sites": [["Mg", "1a", 0, 0, 0], ["Zr", "2g", 0, 0, 0.3586], ["Zr", "2h", 0.5, 0.5, 0.1866], ["Zn", "1d", 0.5, 0.5, 0.5]], "relaxed_in": "r²SCAN", "starting_structure": "a calculated one from the Alexandria database"}, "values": {"mean_charges_e": {"Mg": 0.92, "Zr": 0.14, "Zn": -1.22}, "charges_of_unlike_sites_e": {"Zr1": 0.72, "Zr2": -0.44}, "mean_basin_volumes_Å3": {"Mg": 12.1, "Zr": 24.2, "Zn": 20.9}, "electrons_outside_the_atoms_per_formula_unit": 0.27}, "ground_state": {"method": "r²SCAN", "program": "our DFT code", "energy_above_hull_meV_per_atom": 24, "magnetic_order": "none"}, "notes_on_the_results": {"notes": ["The density has maxima away from the nuclei, whose 0.27 electrons per formula unit belong to no atom."]}, "run_times": {"this_property": ["Our DFT code, r²SCAN single point with Bader charges (6 atoms, 676 k-points): 63 s on 4 vCPUs (AMD EPYC)."]}}